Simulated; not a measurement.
{"formula": "La2PdPt3Si4", "space_group": "P-4m2", "property": "plasma frequency and Fermi velocity", "method": {"name": "r²SCAN", "program": "The DFT code and BoltzTraP2 26.3.1", "known_error": "In our tests on 28 metals, its plasma frequencies missed the measured ones by 13% in the median and were mostly too high, most of all in the magnets Fe and FeSn, at 1.7 and 2.6 times the measured."}, "notes": ["BoltzTraP2 interpolated the bands from 288 irreducible k-points. The sums over the Fermi surface are at 300 K, without spin–orbit coupling. The plasma frequency is Drude's, unscreened. All electrons are taken to have one mean free path λ, which isn't calculated. Correlations that make electrons heavier are left out."], "values": {"plasma_frequency_eV": 4.36, "rms_fermi_velocity_1e5_m_per_s": 5.17, "resistivity_times_mean_free_path_1e-16_ohm_m2": 14.2, "lowest_plasma_frequency_eV": 2.36, "highest_plasma_frequency_eV": 5.08, "resistivity_times_mean_free_path_along_best_axis_1e-16_ohm_m2": 10.7, "resistivity_times_mean_free_path_along_worst_axis_1e-16_ohm_m2": 41.9}, "structure": {"cell": {"a": 4.307, "c": 9.862}, "sites": [["La", "2g", 0, 0.5, 0.2558], ["Pd", "1a", 0, 0, 0], ["Pt", "1b", 0.5, 0.5, 0], ["Pt", "2g", 0, 0.5, 0.6197], ["Si", "1c", 0.5, 0.5, 0.5], ["Si", "1d", 0, 0, 0.5], ["Si", "2g", 0, 0.5, 0.8713]], "relaxed_in": "r²SCAN", "starting_structure": "a calculated one from the Alexandria database"}, "ground_state": {"method": "r²SCAN", "program": "dft", "energy_above_hull_meV_per_atom": 0, "magnetic_order": "none"}, "notes_on_the_results": {"notes": ["The plasma frequency is 5.08 eV in the ab plane and 2.36 along c, with a root mean square of 4.36. On their own k-mesh, these sums have 0.50 states per eV and atom at the Fermi level.", "The resistivity times λ is 10.7 × 10⁻¹⁶ Ω m² in the ab plane and 41.9 along c, with a harmonic mean of 14.2."]}, "run_times": {"this_property": ["r²SCAN single point with band energies (10 atoms, 256 k-points, bands at 50 k-points): 24 s on 4 vCPUs (AMD EPYC).", "r²SCAN single point with band energies, 4 runs (10 atoms, 256 k-points): from 11 s (bands at 126 k-points) to 25 s (bands at 320 k-points) on 16 vCPUs (AMD EPYC), summing to 75 s.", "BoltzTraP2, band interpolation and Boltzmann transport, 3 runs (10 atoms): from 4 s (6 bands, 50 irreducible k-points) to 6 s (7 bands, 288 irreducible k-points) on 4 vCPUs (AMD EPYC), summing to 15 s.", "Together these used 23 vCPU-minutes."]}}